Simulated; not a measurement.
{"formula": "LiCdP", "space_group": "F-43m", "property": "a U for most anions' p and metals' d shells, and the gap", "method": {"name": "ACBN0, starting from the crystal as relaxed in r²SCAN", "program": "Octopus 16.4; Quantum ESPRESSO 7.5", "run_in": "PBEsol+U by ACBN0", "as_run": ["Octopus calculated a U, less its J, for each shell below, from its own orbitals and occupations by ACBN0, self-consistently in PBEsol, without spin or spin–orbit coupling and with no atom moved."], "by_quantity": ["band gap: PBEsol with ACBN0's U's"], "in_general": "ACBN0 gives most anions' p shells and most metals' filled or filling d shells a U, from their Hartree–Fock energy, self-consistently in PBEsol without spin–orbit coupling. Its orbitals aren't orthogonalised, which can change gaps by 1 eV. A magnet starts from its ground state's order, and its orbitals' states aren't searched. On 67 crystals, four magnetic, our tests missed measured gaps by 0.5 eV on average, and by up to 2.4. Octopus calculates the U's and the bands, and Quantum ESPRESSO checks the gap with the same U's. Our own scripts read the gaps from them."}, "notes": ["Octopus calculated a U, less its J, for each shell below, from its own orbitals and occupations by ACBN0, self-consistently in PBEsol, without spin or spin–orbit coupling and with no atom moved.", "Hubbard U: Cd 4d 14.79 and P 3p 3.67 eV. No other shell gets one. A state counts towards a U by its share on that shell, so the U is smaller, often by half, where the shell's band mixes with another.", "The band edges were sought on the k-mesh, and at the ground state's own edges and nearest valleys."], "structure": {"cell": {"a": 6.092}, "sites": [["Li", "4a", 0, 0, 0], ["Cd", "4b", 0.5, 0.5, 0.5], ["P", "4c", 0.25, 0.25, 0.25]], "relaxed_in": "r²SCAN", "starting_structure": "a calculated one from the Open Quantum Materials Database"}, "values": {"band_gap_by_ACBN0_in_eV": 1.56, "mean_U_of_the_most_electronegative_anion's_p_shell_by_ACBN0_in_eV": 3.7}, "notes_on_the_results": {"notes": ["Band gap: those U's give 1.56 eV (Quantum ESPRESSO, which checks it, gives 1.59 eV). It is direct. In plain PBEsol, on the same structure, the gap is 0.53 eV."]}, "run_times": {"this_calculation": ["Octopus, PBEsol ACBN0 self-consistent DFT+U ground state with a second run without U (3 atoms, 4×4×4 k-mesh, 26×26×26 real-space grid): 2.4 min on 16 vCPUs (AMD EPYC)."]}}